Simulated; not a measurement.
{"formula": "CrRuO4", "space_group": "Cmmm", "property": "Mössbauer parameters", "of": {"nucleus": "99Ru"}, "method": {"name": "r²SCAN", "program": "dft", "known_error": "In our tests its isomer shifts missed 11 measured ones by 0.06 mm/s on average, of a range of 1.9."}, "notes": ["The parameters are for atoms at rest. Velocities are for the γ ray of 89.4 keV. They are calculated without the U, on the structure and in the magnetic order that r²SCAN+U gave. The coupling is eQVzz, for the excited level's tabulated quadrupole moment Q of +231 mb (Stone, IAEA, INDC(NDS)-0833, 2021).", "The hyperfine field rests on the calculated magnetic order, leaves out its orbital and dipolar parts, which can be as large, and isn't given as a value. In our tests on two oxides, with parallel spins, it was 0.9 and 2.9 times the measured one.", "The isomer shift is against Ru metal, from the density at the nucleus by a straight line that is fitted to the measured shifts of 11 sites. Four of those are complex ions, which we calculated in salts of our own choice. We haven't compared this nucleus's calculated couplings with measured ones.", "The gradients are those of the magnetic state, whose order, uneven filling of the orbitals or slight distortion can give a site a gradient or an asymmetry that the structure's symmetry forbids.", "The gradient at Ru depends on how its open d shell is filled, which spin–orbit coupling, left out here, can change. In our tests on four salts of Fe with nearly degenerate d orbitals, the splittings were mostly 1.6 to 3 times too large.", "The remaining notes are on the crystal's structure and ground state.", "r²SCAN+U can choose the wrong magnetic order, or give one to a crystal that really has none."], "caution": "The crystal's structure or ground state is in some doubt; see the notes after the results.", "structure": {"cell": {"a": 6.368, "b": 6.486, "c": 2.945}, "sites": [["Cr", "2a", 0, 0, 0], ["Ru", "2c", 0.5, 0, 0.5], ["O", "4h", 0.1955, 0, 0.5], ["O", "4i", 0, 0.2987, 0]], "relaxed_in": "r²SCAN+U (U = 1 eV on Cr)", "starting_structure": "a calculated one from the Open Quantum Materials Database"}, "values": {"sites": {"Ru": {"isomer_shift_mm_per_s": -0.11, "quadrupole_coupling_mm_per_s": -0.34, "Vzz_1e21_V_per_m2": -4.44, "asymmetry": 0.43, "Vzz_axis": "along a (towards a neighbouring O)", "contact_hyperfine_field_T": null}}}, "ground_state": {"method": "r²SCAN+U", "program": "dft", "energy_above_hull_meV_per_atom": 7, "magnetic_order": "ferrimagnetic"}, "notes_on_the_results": {"notes": ["At Ru the calculation gives a contact hyperfine field of size 37.0 T.", "By Löwdin's projections, Ru's d orbitals hold 6.10 electrons, and dxy + dx²−y² − (dxz + dyz)/2 − dz² is +0.01, with z along the axis of Vzz. These counts move charge from anions to cations, so they compare only between sites with like neighbours, and to about 0.03 electron. A positive imbalance makes Vzz more positive, but uneven p orbitals, which aren't counted, often outweigh it.", "The remaining notes are on the crystal's structure and ground state.", "The electrons with a U may settle in several states, and this is the lowest that a search found in this cell.", "The crystal comes out as a metal with its U, which suits insulators: a U favours moments, and an order of charges or orbitals that would open a gap can be missed.", "The ground state leaves out spin–orbit coupling, which is strong on Ru, and can change or remove the moments, and with them the order and any gap."]}, "run_times": {"this_property": ["r²SCAN single point, 3 runs (6 atoms, spin-polarised): from 9 s (144 k-points) to 52 s (1,440 k-points) on 4 vCPUs (AMD EPYC), summing to 1.7 min.", "r²SCAN single point with electric field gradients, 2 runs (6 atoms, spin-polarised): 28 s (2,940 k-points) and 52 s (6,156 k-points) on 16 vCPUs (AMD EPYC).", "Together these used 28 vCPU-minutes."]}}